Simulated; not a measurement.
{"formula": "BaZnAl2", "space_group": "R3m", "property": "orbital make-up of the electronic states", "method": {"name": "r²SCAN, with Löwdin's projections of the states", "program": "our DFT code", "known_error": "In our tests on 61 crystals, our DFT code and VASP agreed within 0.05 eV on a centre and 1 point on a share nine times in ten, but another choice of orbitals often changes a share by 10 to 60% of itself, and typically moves a centre by 0.1 eV, or by 0.3 for an early metal's d and 0.7 for a metal's p."}, "notes": ["Our DFT code projects the states on free atoms' orbitals, made orthogonal by Löwdin's method, and our own script averages over energy, so counts and shares are approximate.", "A shell's centre is the mean energy of the middle 80% of its filled states, over all its element's atoms, and its marks are the means around their 10% and 90% points. Its count includes its share of the bonds, so a formally empty shell has one too.", "In our tests against measurement (in arXiv:1505.05245 and arXiv:2007.11150), r²SCAN put the d states of Zn and Cd 1.6 to 3.2 eV too high.", "Energies are from the Fermi level, and states are counted down to −17 eV. A shell may have gaps between its marks, so its centre is a mean and needn't be a level. Weight in a distant band can pull a mark far out, and the centre too.", "Densities of states are of both spins, and are converged to about 5%, except beside narrow peaks and in dips. Those at the Fermi level are averaged over about 0.1 eV, so beside a steep edge they take in its tail.", "The rest of the states lies in shells that aren't named, such as most elements' outer s, or in no orbital, as between the atoms. Most metals' empty p shells aren't projected on, so their neighbours' counts and shares take in part of that weight.", "The empty d shell of Ba is projected on for the shares, and not for the counts.", "The d shell of Ba is wide enough to take in part of the neighbours' states, so its weight at the Fermi level can be too high.", "These states are calculated without spin–orbit coupling, which would split Ba 5p."], "structure": {"cell": {"a": 4.404, "c": 18.623}, "sites": [["Ba", "3a", 0, 0, 0], ["Zn", "3a", 0, 0, 0.1954], ["Al", "3a", 0, 0, 0.5183], ["Al", "3a", 0, 0, 0.7942]], "relaxed_in": "r²SCAN", "starting_structure": "a calculated one from the Alexandria database"}, "values": {"filled_shells": {"Ba 5p": {"electrons_per_atom": 6.0, "centre_eV": -13.85, "lower_mark_eV": -14.0, "upper_mark_eV": -13.6}, "Zn 3d": {"electrons_per_atom": 9.9, "centre_eV": -7.82, "lower_mark_eV": -8.0, "upper_mark_eV": -7.6}, "Al 3p": {"electrons_per_atom": 2.8, "centre_eV": -2.79, "lower_mark_eV": -7.2, "upper_mark_eV": -0.5}}, "states_at_the_fermi_level_per_eV_per_atom": 0.49, "mean_states_per_eV_per_atom_in_ranges_from_the_fermi_level": {"−1.5 to 0 eV": 0.45, "−0.3 to 0 eV": 0.42, "0 to 0.3 eV": 0.59, "0 to 1.5 eV": 0.47}, "shares_at_the_fermi_level_percent": {"Ba 5d": 44, "Al 3p": 33, "Zn 3d": 1, "the rest": 22}, "states_at_the_fermi_level_per_eV_per_atom_of_its_element": {"Ba 5d": 0.86, "Zn 3d": 0.011, "Al 3p": 0.32}}, "ground_state": {"method": "r²SCAN", "program": "our DFT code", "energy_above_hull_meV_per_atom": 91, "magnetic_order": "none"}, "notes_on_the_results": {"notes": ["Within 1.5 eV of the Fermi level the density of states, per eV and atom and averaged over about 0.1 eV, is highest (0.64) at +0.30 eV. Within 1.5 eV of the Fermi level it is lowest (0.30) at −1.15 eV."]}, "run_times": {"this_property": ["Our DFT code, r²SCAN single point with density of states, 2 runs (4 atoms, 10×10×10 k-mesh, 18×18×18 k-mesh for the density of states): 21 to 30 s each on 16 vCPUs (Intel Xeon).", "Of these, the runs added for the analysis of the shells (methods run: r²SCAN) used 8.0 vCPU-minutes.", "Of these, the runs added for the analysis of the Fermi level (methods run: r²SCAN) used 5.6 vCPU-minutes.", "A calculation may also rest on runs that weren't added for it."]}}